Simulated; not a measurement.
{"formula": "CeRu2Si2", "space_group": "I4/mmm", "property": "the elastic constants, and the bulk, shear and Young's moduli", "method": {"name": "small strains, starting from the crystal as relaxed in SCAN", "program": "VASP 6.6.1", "run_in": "SCAN", "as_run": ["VASP strained the relaxed crystal, in SCAN."], "in_general": "The cell is strained slightly along each independent direction, its atoms are relaxed, and the elastic constants are read from the stresses, in the ground state's own method and magnetic order. The moduli are Hill's means for a dense polycrystal at 0 K. They say how a perfect crystal gives at first, and nothing of when it yields or breaks. Our DFT code, VASP or ABINIT gives the forces and stresses, and our own scripts fit the constants to them. Outside our DFT code they also relax the atoms, and they correct VASP's stress for its cutoff."}, "notes": ["VASP strained the relaxed crystal, in SCAN."], "caution": "Some of these results are doubtful; see the notes after them.", "structure": {"cell": {"a": 4.18, "c": 9.63}, "sites": [["Ce", "2a", 0, 0, 0], ["Ru", "4d", 0, 0.5, 0.25], ["Si", "4e", 0, 0, 0.3652]], "relaxed_in": "SCAN", "starting_structure": "a measured one from the Crystallography Open Database"}, "values": {"bulk_modulus_in_GPa": null, "shear_modulus_in_GPa": null, "Young's_modulus_in_GPa": null}, "notes_on_the_results": {"notes": ["Stiffness: no reliable result. A strained cell lies 0.8 meV per atom higher than it would if its stress were linear in the strain, so the stresses give no reliable elastic constants. That can happen where a strain lets an open shell's orbitals or spins settle into another state, or where the crystal is near an instability.", "A linear fit to the stresses all the same gives, in GPa, C₁₁ = 273, C₁₂ = 135, C₁₃ = 81.2, C₃₃ = 221, C₄₄ = 84.6, C₆₆ = 130 (atoms relaxed under strains of about 2%, x along a and y in the plane of a and b). Hill's mean of those gives a bulk modulus of 149 GPa and a shear modulus of 89.1 GPa. These numbers may be far off, and don't count as results."]}, "run_times": {"this_calculation": ["The learned potential PET-OMat, finite-difference Hessian to precondition DFT's relaxation, 5 runs (5 atoms): 8 to 13 s each on 4 vCPUs (AMD EPYC), summing to 49 s.", "VASP, SCAN relaxation in a fixed cell for the elastic constants, 5 runs (5 atoms, 16×16×16 k-mesh, spin-polarised): from 13 min (2 steps) to 99 min (3 steps) on 32 vCPUs, summing to 3.6 h.", "Together these used 115 vCPU-hours."]}}